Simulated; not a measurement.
{"fragment": "CH3", "formula": "CH3", "covered_by": "hfac*, 2 in the cell, or 1.3 a nm²", "abbreviations": {"hfac": "hexafluoroacetylacetonate, C5HO2F6"}, "face": "Ru(0001)", "about": "Part of a network of reactions for the thermal atomic layer deposition of Ru on itself. The slab was cut from the crystal at rev-vdW-DF2's lattice (a = 2.711, c = 4.276 Å), and is 6.4 Å thick, with its lowest 50% of atoms held. In rev-vdW-DF2's tests of this slab with Cl, CO and an adatom, a finer k-mesh than the energies' moved an energy of adsorption by up to 0.01 eV (0.5%), a wider cell (where the site was the same) by 0.01 eV (0.6%), and more held layers by 0.07 eV (3.3%), where the percentages are of those energies' mean size.", "method": "Plane-wave PAW DFT in our DFT code. rev-vdW-DF2 made the structures and vibrations, from starts that learned potentials proposed, and r²SCAN+rVV10, optB88-vdW and RPBE are single points on those structures. optB88-vdW is close kin to rev-vdW-DF2, so their agreement shows little. RPBE has no dispersion, so it binds large fragments too weakly, to the slab and to each other. A star marks what is adsorbed. Energies are electronic, with no zero-point energy unless they say so. PET-MAD ran with D3 dispersion. The slab is Ru100, with its lowest 50 atoms held, in a cell of 1.59 nm² by 25 Å, with a dipole correction. Its k-mesh is 2×2 shifted for structures and 3×3 shifted for energies, which are extrapolated from a Gaussian smearing of 0.2 eV. Each energy had a search for lower electronic states. rev-vdW-DF2's also tested for a magnet, and the other methods have spin only where it found one. In a bond or a structure the slab's atoms are marked (s) and the layer's (l), and z is from the slab's highest atom under the layer alone. Atoms count as bonded within 1.22 times the sum of their covalent radii plus 0.1 Å, and hollows of different stacking aren't told apart. Wavenumbers are with the slab held still, so by the reduced mass the stretch of a bond to one of its atoms is too low, by up to about half where that atom is much the lighter. The layer is held still too, so the stretch of a heavy atom's bond to one of its light atoms can be several times too low. The layer's copies are spectators, and whatever the equation names is added to them. Every structure has that same count, which stay whole on the slab but are arranged anew, and its energy is taken against the layer alone, as its own search arranged it, which needn't be the lowest way. What is added can squeeze the spectators into the rest of a small cell, which can cost more than on a wide face at this coverage. Only a metal atom that is added, bare or in a complex, may bond to spectators, and not if one of its ligands is their like. Any other bond to one counts as another species, and so as another step. Whether such a layer would form, or last at a process's temperature, isn't tested here.", "the_layer_alone_in_rev-vdW-DF2": {"copies_by_their_bonds": {"C to 1 Ru (×2); C to 2 Ru; O to 2 Ru (×2)": 2}}, "known_errors": ["Against 9 binding energies of H, O and small molecules on Ru, Rh and Ir, derived from measurements, the mean absolute error was 0.33 eV (29% of the mean size) in rev-vdW-DF2, 0.49 (43%) in r²SCAN+rVV10, 0.33 (29%) in optB88-vdW and 0.29 (25%) in RPBE. In rev-vdW-DF2, all of them were too strong. RPBE's error is mostly that of NH₃ and two alkanes, which it binds too weakly or not at all. In rev-vdW-DF2, 7 differences between them of over 0.2 eV (0.61 on average) were 25% off, and 100% had the right sign. So rev-vdW-DF2 missed our pass mark (0.2 eV and 25%, with differences under 50% off and 85% right in sign). Trends between faces are barely tested. No measured case had a halogen, a precursor or a large ligand, or was on Mo or a compound.", "That check is of clean faces. Among spectators only two values were checked, water's binding among O on Ru and CO's barrier to burning among O on Rh (with 0.44 of a layer, against the measured 0.5), and the mean absolute error was 0.18 eV (20% of the mean size) in rev-vdW-DF2, 0.33 (37%) in r²SCAN+rVV10, 0.18 (21%) in optB88-vdW and 0.27 (30%) in RPBE. These are too few for a pass.", "A lower arrangement may exist. A fragment that is no step's reactant has seldom had such a start.", "Of 161 random states and tops on covered faces, a search twice as long from another seed found one lower by over 0.1 eV for 29 (18%), by 1.12 eV at most, and only a higher one for 25. It found one for 1 of the 2 that had none.", "In 14 random cases with no spin in the narrower cells, VASP's r²SCAN+rVV10 gave the saddles' heights over their two ends within 0.008 eV of this program's on average (1.0% of their mean size), and 0.04 eV at worst."], "search": "The learned potential PET-MAD relaxed 73 starts, and then 32 changes to the lowest. Some were set aside, as it bonded to a spectator (2 starts). Another learned potential relaxed the lowest again. DFT relaxed 4 of the proposed structures.", "reaction": "CH3(g) → CH3*", "its_energy_eV": {"covered": {"rev-vdW-DF2": -2.55, "r²SCAN+rVV10": -2.49, "optB88-vdW": -2.45, "RPBE": -1.82, "range": "0.73 eV, 31% of their mean size (0.10 eV without RPBE)", "signs": "agree"}, "clean": {"rev-vdW-DF2": -2.48, "r²SCAN+rVV10": -2.46, "optB88-vdW": -2.33, "RPBE": -1.78}}, "rise_from_the_clean_face_eV": {"rev-vdW-DF2": -0.07, "r²SCAN+rVV10": -0.03, "optB88-vdW": -0.12, "RPBE": -0.04, "range": "0.09 eV, of values near zero (0.09 eV without RPBE)", "signs": "too near zero to tell"}, "in_rev-vdW-DF2": {"bonded": "C to 3 Ru", "bonded_on_the_clean_face": "C to 3 Ru", "bonds_to_the_slab_Å": {"C1–Ru(s)": [2.29, 2.29, 2.3]}, "own_bonds_Å": {"C1–H2": 1.12, "C1–H3": 1.13, "C1–H4": 1.12}, "bader_charge_e": -0.24, "bader_charges_e": {"C1": -0.41, "H2": 0.06, "H3": 0.06, "H4": 0.05}, "work_function_eV": {"the_layer_alone": 5.59, "with_it": 5.5}, "wavenumbers_cm-1": "217 225 380 441 454 457 1175 1274 1287 2713 2761 2783", "to_the_nearest_spectators_Å": ["H3–O(l) 2.86", "C1–O(l) 3.37"], "structure_Å": "C1 0.00 0.00 1.61; H2 -0.02 -1.03 2.06; H3 -0.92 0.51 2.01; H4 0.87 0.53 2.07; Ru(s) 0.05 -1.53 -0.10; Ru(s) -1.30 0.75 -0.12; Ru(s) 1.36 0.77 -0.08; O(l) -1.27 3.32 1.66; O(l) -2.77 -1.90 1.89"}, "notes": ["Some of the clean face's values are from a cell of another width."], "run_times": ["a search for a fragment's layers with the learned potential PET-MAD (212 atoms): 6,185 s on 16 vCPUs (AMD EPYC).", "anneals by molecular dynamics, and relaxations with a learned potential, and not DFT (128 atoms): 89 s on one shared H100.", "relaxations with a learned potential, and not DFT, 2 runs (128 to 132 atoms): 2 s each on one shared H100.", "rev-vdW-DF2 relaxation of a slab in our DFT code, 8 runs (128 to 132 atoms): 179 to 850 s each on 16 vCPUs (AMD EPYC, Intel Xeon).", "a run of our DFT code that needed more memory (128 atoms): 363 s on 16 vCPUs (AMD EPYC).", "rev-vdW-DF2 single point on a slab in our DFT code, with a search for lower electronic states (128 atoms): 447 s on 32 vCPUs (AMD EPYC).", "a search for a fragment's poses with the learned potential PET-MAD (104 atoms): 128 s on 16 vCPUs (AMD EPYC).", "a search for a fragment's poses among spectators with the learned potential PET-MAD (132 atoms): 395 s on 16 vCPUs (Intel Xeon).", "rev-vdW-DF2 single point on a slab in our DFT code, with a search for lower electronic states, 3 runs (128 to 132 atoms): 69 to 1,200 s each on 16 vCPUs (AMD EPYC).", "r²SCAN+rVV10 single point on a slab in our DFT code, with a search for lower electronic states, 2 runs (128 to 132 atoms): 574 to 801 s each on 16 vCPUs (Intel Xeon).", "optB88-vdW single point on a slab in our DFT code, with a search for lower electronic states, 2 runs (128 to 132 atoms): 141 to 233 s each on 16 vCPUs (AMD EPYC, Intel Xeon).", "RPBE single point on a slab in our DFT code, with a search for lower electronic states, 2 runs (128 to 132 atoms): 119 to 215 s each on 16 vCPUs (AMD EPYC, Intel Xeon).", "rev-vdW-DF2 force constants of an adsorbate by finite differences in our DFT code (132 atoms): 882 s on 16 vCPUs (AMD EPYC)."]}